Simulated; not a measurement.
{"formula": "NaAg3S2", "space_group": "Fd-3m", "property": "effective masses", "method": {"name": "r²SCAN without spin–orbit coupling or phonons, as the bare bands' conductivity masses, averaged over each edge's carriers at 300 K", "program": "The DFT code and BoltzTraP2 26.3.1", "known_error": "In our tests against HSE06 with spin–orbit coupling, r²SCAN's mean masses were 8% off for the electrons of 12 semiconductors and 13% off for the holes of nine, which were mostly too light."}, "notes": ["The distance to the next band is the least at one k-point, among the states within 0.1 eV of the edge.", "Spin–orbit coupling splits a degenerate valence top, and in our tests on nine cubic crystals made the holes' density-of-states mass 1.8 times lighter.", "The remaining notes are on the crystal's structure and ground state.", "r²SCAN puts Cu's and Ag's filled d levels too high, so such a compound's gap is typically 0.6 to 1.1 eV too narrow, and can close."], "caution": "The crystal's structure or ground state is in some doubt; see the notes after the results.", "values": {"electron_mass_mₑ": 0.29, "electron_density_of_states_mass_mₑ": 0.28, "effective_density_of_conduction_states_at_300_K_per_cm3": 3.7e+18, "conduction_bottom_at": "Γ", "distance_to_the_next_conduction_band_eV": 0.77, "hole_mass_mₑ": 1.4, "hole_density_of_states_mass_mₑ": 3.1, "effective_density_of_valence_states_at_300_K_per_cm3": 1.3e+20, "valence_top_at": "Γ", "distance_to_the_next_valence_band_eV": 0.0}, "structure": {"origin_choice": 2, "cell": {"a": 12.407}, "sites": [["Na", "16c", 0, 0, 0], ["Ag", "48f", 0.4534, 0.125, 0.125], ["S", "32e", 0.2359, 0.2359, 0.2359]], "relaxed_in": "r²SCAN", "starting_structure": "a measured one from the Crystallography Open Database"}, "ground_state": {"method": "r²SCAN", "program": "dft", "energy_above_hull_meV_per_atom": 0, "magnetic_order": "none"}, "notes_on_the_results": {"notes": ["Two bands meet at the valence top, to within 5 meV.", "The remaining notes are on the crystal's structure and ground state.", "Learned potentials relaxed some other structures of this formula and put them higher, and DFT didn't calculate them, so one may still be lower."]}, "run_times": {"this_property": ["r²SCAN single point with band energies, 2 runs (24 atoms, 3×3×3 k-mesh): 13 s (bands at 1 k-point) and 18 s (bands at 10 k-points) on 4 vCPUs (AMD EPYC).", "r²SCAN single point with band energies, 5 runs (24 atoms, 3×3×3 k-mesh): from 11 s (bands at 42 k-points) to 37 s (bands at 320 k-points) on 16 vCPUs (AMD EPYC), summing to 2.1 min.", "BoltzTraP2, band interpolation and Boltzmann transport (24 atoms, 5 bands, 211 irreducible k-points): 6 s on 4 vCPUs (AMD EPYC).", "Together these used 36 vCPU-minutes."]}}